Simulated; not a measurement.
{"formula": "BaPdO2", "space_group": "P4/mmm", "property": "optical response and colour of a metal", "method": {"name": "r²SCAN", "program": "dft", "known_error": "In our tests on 21 metals, its reflectance near 633 nm missed the measured one by 4 percentage points in the median, but by 19 to 28 in copper, TiN and AuAl₂, and in an earlier test by 38 in VN."}, "notes": ["The spectrum is that of independent particles, without local fields or spin–orbit coupling. The free electrons' damping isn't calculated, but taken as 0.1 eV. The transitions between bands are smeared by 0.1 eV, and their lifetimes, which would smooth peaks and dips, are left out.", "A reflectance is a flat surface's at normal incidence, and the colour is that of its mirror reflection in daylight. They and ε are means over polarisations. The film is free-standing and has that mean ε, and the sunlight is AM1.5G. The sphere is far smaller than the wavelength, and a value for a range is a mean over photon energy. The dip is the lowest clear local minimum from 390 to 750 nm, and its place is only rough.", "The lowest plasmon is taken as the first energy at which ε₁ rises through zero with an ε₂ under 2, or under 5 if that zero is sharp. The strongest peak of energy loss can lie far higher."], "caution": "The crystal's structure or ground state is in some doubt; see the notes after the results.", "values": {"unscreened_plasma_energy_of_free_electrons_eV": 2.89, "least_unscreened_plasma_energy_over_polarisations_eV": 1.03, "polarisation_of_plasmon_and_onset": "across c", "lowest_plasmon_eV": 1.08, "interband_onset_eV": null, "width_of_clear_window_above_plasmon_eV": 0.0, "reflectance_percent": {"450 nm": 20, "550 nm": 15, "633 nm": 12, "650 nm": 14}, "permittivity_at_633_nm": {"ε1": 3.2, "ε2": 1.4}, "dip_in_reflectance": {"wavelength_nm": 620, "reflectance_percent": 12}, "interband_ε2": {"0.5 eV": 0.41, "0.75 eV": 0.1, "1 eV": 0.27, "1.25 eV": 2.7, "1.5 eV": 3.5, "2 eV": 1.2, "3 eV": 3.1, "5 eV": 3.9}, "colour_CIELAB": {"L*": 46, "a*": -2, "b*": -10, "C*": 10}, "sunlight_absorbed_by_an_opaque_piece_percent": 75, "daylight_through_a_10_nm_film_percent": 83, "width_of_hyperbolic_range_eV": 0.44, "absorption_of_a_small_sphere_in_water_um2_per_um3": {"400 to 700 nm": 7.9, "700 to 1350 nm": 14}, "mean_interband_ε2_from_800_to_2500_nm": 1.4}, "structure": {"cell": {"a": 4.103, "c": 3.776}, "sites": [["Ba", "1a", 0, 0, 0], ["Pd", "1d", 0.5, 0.5, 0.5], ["O", "2e", 0, 0.5, 0.5]], "relaxed_in": "r²SCAN", "starting_structure": "a calculated one from the Alexandria database"}, "ground_state": {"method": "r²SCAN", "program": "dft", "energy_above_hull_meV_per_atom": 66, "magnetic_order": "none"}, "notes_on_the_results": {"notes": ["The free electrons' plasma energy is 2.89 eV (3.5 across c and 1.0 along c). The plasmon is given for light polarised across c, where the crystal conducts best. With the transitions between bands, the lowest plasmon lies at 1.08 eV, where that polarisation's ε₁ rises through zero and ε₂, with the free electrons' part, is 2.1. With such a loss a zero counts only if its width is under a fifth of its energy, and this one's width is 0.16 eV, which depends on the assumed damping. By axis, the lowest plasmons are: 1.08 eV across c and 0.52 eV along c.", "Up to 8 eV, the mean ε₂ of the transitions between bands has local peaks of 3.6 at 1.4 eV and 7.6 at 4.3 eV. For light polarised across c, the ε₂ of the transitions between bands is already over 1 at 0.3 eV, the lowest energy that is looked at, so no onset is given. But it falls under 1 higher up. Counting only energies below 5 eV, it stays there longest from 0.42 eV, and that stretch ends at 1.07 eV. It is over 1 at the plasmon, so no clear window, in which it would stay under 1, opens there.", "At 633 nm, depending on the polarisation, it reflects 10% across c and 17% along c, a contrast of 6 points by the unrounded values.", "Between 0.5 and 5 eV, a small sphere of it in water absorbs with its most prominent peak at 0.97 eV, where its cross-section for each volume is 45 μm² per μm³ and ε is −3.6 + 1.5i for the polarisation that absorbs most. By 5 eV that cross-section has risen further, to 62. The sphere's plasmon needs ε₁ near −3.5 and a small ε₂.", "From 0.58 eV to 1.02 eV the crystal is hyperbolic: ε₁ is negative for one polarisation and positive for another, and in both larger in size than ε₂. The loss matters least at 0.71 eV, where ε is −16 + 3.4i across c and 2.4 + 0.50i along c. Its lower end is set by the positive ε₁, and just beyond it ε is 0.97 + 1.0i along c. Its upper end is set by the negative ε₁, and just beyond it ε is −1.5 + 1.7i across c.", "The remaining notes are on the crystal's structure and ground state.", "The crystal's relaxation began in space group Cmme with 8 atoms in the primitive cell, and ended within 0.03 Å of the higher symmetry of space group P4/mmm.", "The crystal lies 66 meV per atom above another structure of this formula, one from our own calculations in space group Pnma."]}, "run_times": {"this_property": ["r²SCAN single point with independent-particle optics (4 atoms, 896 k-points, 448-point k-mesh for the optics, 51 bands, k·p interpolation between the k-points): 40 s on 4 vCPUs (Intel Xeon)."]}}